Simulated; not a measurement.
{"fragment": "Mo(CO)2", "formula": "MoC2O2", "face": "tetragonal MoSi₂(110)", "about": "Part of a network of reactions for the thermal atomic layer deposition of MoSi2 on itself. The slab was cut from the crystal at rev-vdW-DF2's lattice (a = 3.215, c = 7.867 Å), and is 6.8 Å thick, with its lowest 50% of atoms held and Mo and Si outermost. In rev-vdW-DF2 its surface energy is 8% above that of the lowest face that was tried, (112), at chemical potentials midway between those of the film's equilibria with its two neighbouring solids. In rev-vdW-DF2's tests of this slab with Cl, CO and an adatom, a finer k-mesh than the energies' moved an energy of adsorption by up to 0.005 eV (0.2%), a wider cell (where the site was the same) by 0.007 eV (0.3%), and more held layers by 0.04 eV (2.1%), where the percentages are of those energies' mean size. The film is taken to be this form of the crystal, though it may grow in another, or be amorphous.", "method": "Plane-wave PAW DFT. rev-vdW-DF2 made the structures and vibrations, from starts that learned potentials proposed, and r²SCAN+rVV10, optB88-vdW and RPBE are single points on those structures. optB88-vdW is close kin to rev-vdW-DF2, so their agreement shows little, and RPBE has no dispersion, so it binds large fragments too weakly. A star marks what is adsorbed. Each fragment is alone in its cell on a clean face, where a film that grows is crowded and rough. Energies are electronic, with no zero-point energy unless they say so. The slab is Mo28Si56, with its lowest 42 atoms held, in a cell of 1.25 nm² by 22.5 Å, with a dipole correction. Its k-mesh is 2×2 shifted for structures and 3×3 for energies, which are extrapolated from a Gaussian smearing of 0.2 eV. Each energy had a search for lower electronic states. rev-vdW-DF2's also tested for a magnet, and the other methods have spin only where it found one. Free molecules and solids were relaxed in rev-vdW-DF2 too, in cells and meshes of their own, and each method has one cutoff for them and the slab. Atoms count as bonded within 1.22 times the sum of their covalent radii plus 0.1 Å, and hollows of different stacking aren't told apart. Wavenumbers are with the slab held still, so by the reduced mass the stretch of a bond to one of its atoms is too low, by up to about half where that atom is much the lighter.", "search": "The learned potential PET-MAD relaxed 112 starts, which were made by docking it at random sites. It then tried 96 changes to the lowest. Another learned potential relaxed 144 more starts. DFT relaxed 2 of the proposed structures.", "known_errors": ["Against 9 binding energies of H, O and small molecules on Ru, Rh and Ir, derived from measurements, the mean absolute error was 0.33 eV (29% of the mean size) in rev-vdW-DF2, 0.49 (43%) in r²SCAN+rVV10, 0.33 (29%) in optB88-vdW and 0.29 (25%) in RPBE. In rev-vdW-DF2, all of them were too strong. RPBE's error is mostly that of NH₃ and two alkanes, which it binds too weakly or not at all. In rev-vdW-DF2, 7 differences between them of over 0.2 eV (0.61 on average) were 25% off, and 100% had the right sign. So rev-vdW-DF2 missed our pass mark (0.2 eV and 25%, with differences under 50% off and 85% right in sign). Trends between faces are barely tested. No measured case had a halogen, a precursor or a large ligand, or was on Mo or a compound.", "In all 26 whole reactions that were checked against tabulated enthalpies (of metal halides, carbonyls and RuO₄), all four methods put the way from the gaseous precursor to the film too far uphill, by a mean 1.6 to 1.9 eV a molecule (47% to 57% of the mean size). Their spread doesn't show this error, and how it's shared among the steps is unknown.", "A random 75 early fragments were searched again, about three times as hard and from another seed. In rev-vdW-DF2 that found a state over 0.1 eV lower (3% of a mean formation energy) in 6 of them, by at most 0.8 eV. The larger ones among them had had about 50 to 65 starts on PET-MAD, where later ones have 112."], "formation_energy_eV": {"reaction": "Mo(solid) + 2 CH4(g) + 2 H2O(g) → Mo(CO)2* + 6 H2(g)", "rev-vdW-DF2": 2.93, "r²SCAN+rVV10": 3.44, "optB88-vdW": 2.76, "RPBE": 3.76, "range": "1.00 eV, 31% of their mean size (0.68 eV without RPBE)", "signs": "agree"}, "in_rev-vdW-DF2": {"bonded": "Mo to 2 Mo and 2 Si; C to 1 Mo (×2)", "bonds_to_the_slab_Å": {"Mo1–Si(s)": [2.35, 2.35], "Mo1–Mo(s)": [2.94, 2.94], "C2–Mo(s)": [1.99], "C4–Mo(s)": [1.99]}, "own_bonds_Å": {"Mo1–C2": 2.17, "Mo1–O3": 2.32, "C2–O3": 1.22, "Mo1–C4": 2.17, "Mo1–O5": 2.31, "C4–O5": 1.22}, "bader_charge_e": -0.91, "bader_charges_e": {"Mo1": 0.55, "C2": 0.39, "O3": -1.12, "C4": 0.39, "O5": -1.12}, "work_function_eV": {"clean": 4.45, "with_it": 4.91}, "d_band_centre_of_the_bonded_atoms_when_clean_eV": -0.11, "largest_move_of_a_slab_atom_Å": 0.19, "wavenumbers_cm-1": "54 60 88 172 195 222 244 378 382 388 428 489 571 1612 1617", "poses_and_their_eV_above_it_on_the_structures_mesh": [["Mo to 2 Mo and 2 Si; C to 1 Mo (×2)", 0.0], ["Mo to 2 Mo and 2 Si; C to 1 Mo", 0.35]], "structure_Å": "Mo1 0.00 0.00 1.85; C2 -1.99 -0.84 2.01; O3 -1.71 -0.81 3.19; C4 1.99 0.83 2.01; O5 1.71 0.80 3.19; Si(s) -0.46 1.42 0.04; Si(s) 0.46 -1.43 0.04; Mo(s) 2.16 0.80 0.02; Mo(s) -2.16 -0.80 0.03"}, "run_times": ["a search for a fragment's poses with the learned potential PET-MAD (89 atoms): 757 s on 16 vCPUs (AMD EPYC).", "relaxations with a learned potential, and not DFT (89 atoms): 29 s on one shared H100.", "rev-vdW-DF2 relaxation of a slab, 3 runs (84 to 89 atoms): 23 to 476 s each on 16 vCPUs (AMD EPYC, Intel Xeon).", "rev-vdW-DF2 single point on a slab, with a search for lower electronic states, 3 runs (84 to 89 atoms): 35 to 324 s each on 16 vCPUs (AMD EPYC, Intel Xeon).", "r²SCAN+rVV10 single point on a slab, with a search for lower electronic states, 2 runs (84 to 89 atoms): 90 to 251 s each on 16 vCPUs (AMD EPYC, Intel Xeon).", "optB88-vdW single point on a slab, with a search for lower electronic states, 2 runs (84 to 89 atoms): 63 to 76 s each on 16 vCPUs (AMD EPYC, Intel Xeon).", "RPBE single point on a slab, with a search for lower electronic states, 2 runs (84 to 89 atoms): 28 to 101 s each on 16 vCPUs (AMD EPYC, Intel Xeon).", "rev-vdW-DF2 force constants of an adsorbate by finite differences in the DFT code (89 atoms): 1,114 s on 16 vCPUs (Intel Xeon)."]}